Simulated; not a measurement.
{"formula": "Mg3FeAl9Si5", "space_group": "P-62m", "property": "Bader charges", "method": {"name": "r²SCAN, with Bader's analysis of the density", "program": "our DFT code", "known_error": "In our tests on over 100 crystals, our DFT code's and VASP's mean charges of an element differed by 0.01 e in the median, and by about 0.3 e at most, in perchlorates, where our DFT code's match a calculation with all the electrons."}, "notes": ["Sites are numbered by element in the order of the structure's list, and are given only where an element's atoms differ by 0.05 e or more.", "A Bader charge is not an oxidation state: in a salt it's usually smaller, and in an alloy it also counts how the atoms share the space.", "Our own script averages the atoms' charges, and gives any maximum of the density on a bond between two like atoms of a non-metal or metalloid to those atoms.", "Electrons between the atoms, as in an electride, count as an atom's unless the density has a maximum there.", "The remaining notes are on the crystal's structure and ground state.", "r²SCAN puts the magnetic metals Cr, Fe and Co too low in energy beside many of their compounds, so one that has been made can seem unstable, most of all where that element is among its competing phases."], "structure": {"cell": {"a": 6.588, "c": 7.839}, "sites": [["Mg", "3f", 0.4173, 0, 0], ["Fe", "1b", 0, 0, 0.5], ["Al", "3g", 0.3751, 0, 0.5], ["Al", "6i", 0.7507, 0, 0.2784], ["Si", "1a", 0, 0, 0], ["Si", "4h", "1/3", "2/3", 0.2614]], "relaxed_in": "r²SCAN", "starting_structure": "a measured one from the Crystallography Open Database"}, "values": {"mean_charges_e": {"Mg": 1.6, "Fe": -5.39, "Al": 1.56, "Si": -2.7}, "charges_of_unlike_sites_e": {"Al1": 1.38, "Al2": 1.66, "Si1": -2.62, "Si2": -2.72}, "mean_basin_volumes_Å3": {"Mg": 6.4, "Fe": 33.3, "Al": 8.8, "Si": 32.6}}, "ground_state": {"method": "r²SCAN", "program": "our DFT code", "energy_above_hull_meV_per_atom": 32, "magnetic_order": "none"}, "run_times": {"this_property": ["Our DFT code, r²SCAN single point with Bader charges (18 atoms, 448 k-points): 17 s on 16 vCPUs (AMD EPYC)."]}}